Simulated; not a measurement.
{"material": "amorphous Hf₈₀Zr₂₀ oxynitride with 50% N", "nominal_atomic_percent": {"Hf": 30.77, "N": 30.77, "O": 30.77, "Zr": 7.69}, "how_its_cells_were_made": "The learned potential PET-MAD-S 1.6 cooled 6 melts of about 104 atoms (starting temperature 4100 to 4500 K) at 97 to 290 K/ps, with its pressure corrected to DFT's, to 45% of their starting temperature, and then to 300 K in a few ps. VASP, in r²SCAN+rVV10 without spin, then relaxed each glass's atoms and volume at 0 K. Springs kept the hot anions from pairing. So fast a quench leaves more disorder than a real glass has, and the composition may really crystallise or unmix.", "cell": "Number 2 of 6. One cell's values scatter about the glass's.", "atoms_in_the_cell": {"Hf": 32, "N": 32, "O": 32, "Zr": 8}, "structure": {"method": "A learned potential's quench, last relaxed in r²SCAN+rVV10 by our DFT code.", "cubic_cell_side_angstrom": 10.967, "positions_angstrom": {"Hf": [[6.12, 0.22, 0.21], [5.72, 4.36, 10.82], [6.48, 0.69, 5.49], [5.48, 9.39, 2.71], [5.66, 8.53, 5.93], [6.3, 6.13, 2.72], [5.7, 5.53, 7.54], [3.31, 2.44, 7.17], [0.07, 7.79, 1.9], [7.24, 3.82, 5.12], [0.35, 4.49, 6.35], [0.36, 7.66, 5.44], [5.54, 7.37, 10.29], [4.87, 10.62, 8.2], [10.91, 3.53, 9.3], [8.16, 8.73, 0.79], [10.69, 7.53, 9.02], [2.62, 7.87, 0.03], [9.48, 1.64, 5.94], [8.16, 1.37, 2.78], [5.14, 2.44, 2.32], [0.33, 2.58, 1.09], [8.32, 10.16, 8.42], [1.8, 2.38, 4.22], [2.55, 10.36, 2.05], [2.76, 8.0, 7.53], [2.93, 1.79, 10.4], [6.51, 2.58, 8.13], [2.35, 10.12, 5.26], [9.89, 4.72, 3.61], [0.58, 0.03, 8.14], [3.5, 5.43, 5.35]], "N": [[6.56, 9.8, 7.35], [10.64, 1.56, 9.89], [6.24, 2.11, 4.04], [4.68, 3.79, 8.51], [4.33, 2.93, 0.3], [6.91, 0.9, 9.29], [1.73, 7.01, 9.24], [1.73, 3.67, 10.76], [10.79, 6.46, 7.09], [6.94, 6.24, 0.71], [6.94, 1.97, 1.13], [3.78, 6.2, 7.44], [9.72, 0.23, 7.36], [5.26, 4.5, 2.01], [9.71, 7.56, 10.93], [6.36, 9.76, 4.56], [9.75, 1.29, 1.49], [3.87, 8.52, 1.56], [2.33, 1.27, 8.48], [1.25, 9.22, 0.77], [4.06, 5.87, 10.78], [8.56, 10.43, 10.59], [6.68, 6.46, 9.01], [7.62, 2.14, 6.44], [2.42, 3.79, 5.7], [3.93, 9.53, 6.67], [2.56, 7.32, 5.46], [9.64, 9.34, 2.09], [5.07, 1.36, 7.03], [8.61, 0.3, 4.57], [1.11, 8.56, 3.56], [1.1, 9.32, 6.77]], "O": [[9.68, 5.51, 9.16], [0.57, 3.59, 2.76], [6.19, 9.12, 0.14], [8.91, 8.19, 8.13], [7.17, 8.08, 2.58], [9.37, 8.01, 5.04], [7.74, 5.24, 3.61], [1.69, 0.94, 0.84], [7.14, 10.52, 2.1], [4.01, 8.53, 9.34], [7.39, 3.56, 9.85], [1.61, 0.4, 3.54], [9.18, 4.85, 5.62], [3.65, 9.66, 3.79], [5.4, 4.73, 5.43], [7.35, 4.42, 7.22], [9.89, 5.96, 2.02], [3.14, 2.8, 2.76], [0.02, 9.63, 9.41], [1.84, 6.59, 1.47], [8.8, 2.98, 3.83], [10.18, 3.16, 7.48], [2.52, 1.11, 5.74], [5.06, 7.38, 3.94], [6.83, 6.92, 6.32], [3.16, 5.48, 3.36], [4.57, 0.28, 1.85], [4.35, 0.25, 10.14], [1.49, 4.15, 8.08], [0.39, 5.7, 4.57], [9.79, 3.74, 0.18], [0.03, 2.76, 5.1]], "Zr": [[8.63, 6.25, 7.2], [10.56, 10.58, 0.37], [8.86, 5.68, 0.1], [8.51, 1.87, 10.62], [2.92, 7.52, 3.29], [8.46, 9.34, 3.89], [3.09, 4.59, 1.45], [2.91, 5.2, 9.1]]}}, "density": {"method": "The volume that VASP's r²SCAN+rVV10 gave after the learned potential's quench.", "known_error": "It was 4% from the measured density (root mean square) in 45 oxide glasses and dense films.", "g_per_cm3": 9.32}, "thermal_conductivity": {"method": "Calculated by the harmonic theory of Allen and Feldman, in r²SCAN+rVV10 without spin, by our plane-wave PAW DFT code. That relaxed the cell's atoms again at its volume, to 0.003 eV/Å, and found its force constants by perturbation theory, at 500 eV and Γ. They were interpolated to 4×4×4 wavevectors, with the long-ranged forces of the Born charges. A mode's diffusivity sums its couplings to the others by the heat flux, and we gave that sum's delta function a Gaussian's standard deviation of 1.1 meV, which is four spacings of the lower half of the modes. The modes have Bose–Einstein statistics, and the structure is frozen at every temperature. Anharmonicity, the long free paths of sound waves, any electrons' heat and a film's interfaces are left out.", "known_error": "It usually reads low, and it failed its check on films. For about 55 bulk oxide glasses at room temperature, it gave a median 0.8 of the measured value, and 0.65 to 1.1 for eight in ten. About a quarter of those were measured as diffusivities, which we multiplied by our own heat capacities. For 19 oxide and nitride films the median was 0.8 too, but that range was 0.5 to 1.6, and it predicted the changes between one laboratory's films no better than assuming none. In–Zn and In–Ga–Zn oxides read 0.45 to 0.75, and no oxide of Hf or Zr could be checked. Other temperatures are nearly unchecked, and the cold values can be much lower still, as Si₃N₄'s was at 100 K.", "at_300_k_w_per_m_k": 0.851, "along_x_y_and_z_at_300_k_w_per_m_k": [0.837, 0.841, 0.875], "by_temperature_w_per_m_k": {"100 K": 0.427, "150 K": 0.583, "200 K": 0.701, "250 K": 0.788, "300 K": 0.851, "400 K": 0.93, "500 K": 0.974, "600 K": 1.0}}, "dielectric_response": {"method": "Perturbation theory in r²SCAN+rVV10 by our DFT code, on a shifted 2×2×2 mesh, with the ions' part from the harmonic modes at Γ. One soft mode can dominate that part in a cell.", "known_error": "These weren't themselves checked against measurements. In 356 oxide cells both constants were a median 2% above those of a method in VASP, whose static constant erred by about 25% against measured oxides. That one was 1.6 to 1.8 times too high for five of nine films with much La or Zr, and only 0.4 to 0.6 of the four highest measured constants, those of Nb₂O₅, SrTa₂O₆, LaLuO₃ and a bismuth borate.", "electronic_dielectric_constant": 6.32, "static_dielectric_constant": 29.7, "mean_born_charges_e": {"Hf": 4.92, "N": -3.41, "O": -2.77, "Zr": 5.04}}, "notes_on_the_results": {"remarks": ["3 of the 6 melts showed Bragg peaks at first, and ended amorphous only when cooled again, faster."]}, "run_times": ["r²SCAN+rVV10 relaxation, perturbation theory with a field and Allen–Feldman sums in our DFT code (104 atoms): 1,051 s on 16 vCPUs (AMD EPYC)."]}